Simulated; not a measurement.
{"formula": "MgCo6P4", "space_group": "P-6m2", "property": "Bader charges", "method": {"name": "r²SCAN, with Bader's analysis of the density", "program": "our DFT code", "known_error": "In our tests on over 100 crystals, our DFT code's and VASP's mean charges of an element differed by 0.01 e in the median, and by about 0.3 e at most, in perchlorates, where our DFT code's match a calculation with all the electrons."}, "notes": ["Sites are numbered by element in the order of the structure's list, and are given only where an element's atoms differ by 0.05 e or more.", "A Bader charge is not an oxidation state: in a salt it's usually smaller, and in an alloy it also counts how the atoms share the space.", "Our own script averages the atoms' charges, and gives any maximum of the density on a bond between two like atoms of a non-metal or metalloid to those atoms.", "Electrons between the atoms, as in an electride, count as an atom's unless the density has a maximum there."], "caution": "The crystal's structure or ground state is in some doubt; see the notes after the results.", "values": {"mean_charges_e": {"Mg": 1.68, "Co": 0.13, "P": -0.62}, "charges_of_unlike_sites_e": {"Co1": 0.25, "Co2": 0.01, "P1": -0.54, "P2": -0.64}, "mean_basin_volumes_Å3": {"Mg": 5.2, "Co": 10.2, "P": 14.1}}, "structure": {"cell": {"a": 6.501, "c": 3.355}, "sites": [["Mg", "1a", 0, 0, 0], ["Co", "3j", 0.5353, 0.4647, 0], ["Co", "3k", 0.1995, 0.8005, 0.5], ["P", "1c", "1/3", "2/3", 0], ["P", "3k", 0.8148, 0.1852, 0.5]], "relaxed_in": "r²SCAN", "starting_structure": "a measured one from the Crystallography Open Database"}, "ground_state": {"method": "r²SCAN", "program": "our DFT code", "energy_above_hull_meV_per_atom": 0, "magnetic_order": "ferromagnetic", "kind_of_order_is_decided_in_this_method": false}, "notes_on_the_results": {"notes": ["The remaining notes are on the crystal's structure and ground state.", "The magnetic order is undecided, since the lowest states are too close to rank with confidence. DFT often gives a metal weak moments that the real one lacks, so this one's may not be real."]}, "run_times": {"this_property": ["Our DFT code, r²SCAN single point with Bader charges (11 atoms, 960 k-points, spin-polarised): 84 s on 16 vCPUs (AMD EPYC)."]}}